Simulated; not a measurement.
{"step": "COH* → OH* + C*", "face": "Mo(110)", "about": "Part of a network of reactions for the thermal atomic layer deposition of Mo on itself. The slab was cut from the crystal at rev-vdW-DF2's lattice (a = 3.149 Å), and is 6.7 Å thick, with its lowest 50% of atoms held. In rev-vdW-DF2's tests of this slab with Cl, CO and an adatom, a finer k-mesh than the energies' moved an energy of adsorption by up to 0.03 eV (1.5%), a wider cell (where the site was the same) by 0.02 eV (0.8%), and more held layers by 0.02 eV (0.9%), where the percentages are of those energies' mean size. ", "method": "Plane-wave PAW DFT in our DFT code. rev-vdW-DF2 made the structures and vibrations, from starts that learned potentials proposed, and r²SCAN+rVV10, optB88-vdW and RPBE are single points on those structures. optB88-vdW is close kin to rev-vdW-DF2, so their agreement shows little, and RPBE has no dispersion, so it binds large fragments too weakly. A star marks what is adsorbed. Each fragment is alone in its cell on a clean face, where a film that grows is crowded and rough. Energies are electronic, with no zero-point energy unless they say so. The slab is Mo64, with its lowest 32 atoms held, in a cell of 1.12 nm² by 22.5 Å, with a dipole correction. Its k-mesh is 2×2 shifted for structures and 3×3 for energies, which are extrapolated from a Gaussian smearing of 0.2 eV. Each energy had a search for lower electronic states. rev-vdW-DF2's also tested for a magnet, and the other methods have spin only where it found one. Wavenumbers are with the slab held still, so by the reduced mass the stretch of a bond to one of its atoms is too low, by up to about half where that atom is much the lighter. Reactants and products are each at their lowest found, and apart, from runs that aren't among those timed here. Atoms count as bonded within 1.22 times the sum of their covalent radii plus 0.1 Å, and hollows of different stacking aren't told apart.", "search": "The learned potential PET-MAD began 18 scans and 40 guesses with the bonds half made, and refined the lowest, which it also tried at 24 other places. Another learned potential climbed from 32 copies of the lowest tops. DFT tried 3 of the lowest paths, and a lower one may exist. Moves between sites and conformers are taken to be faster than the step. One calculator jumped between all these structures, which is the likely cause of any warning on its trajectory's energy.", "known_errors": ["Against 15 barriers of small molecules on Ru, Rh, Ir and NiAl, derived from measurements (three are those of functionals that match molecular beams, one of them RPBE), the mean absolute error was 0.41 eV (46% of the mean size) in rev-vdW-DF2, 0.50 (55%) in r²SCAN+rVV10, 0.35 (39%) in optB88-vdW and 0.16 (18%) in RPBE. On average rev-vdW-DF2 put the 7 from the gas 0.56 eV (77%) too low, the 5 splittings on the surface 0.29 eV (31%) too low and the 3 recombinations 0.28 eV (22%) too high. In rev-vdW-DF2, 29 differences between them of over 0.2 eV (0.87 on average) were 58% off, and 86% had the right sign. So rev-vdW-DF2 missed our pass mark (0.2 eV and 25%, with differences under 50% off and 85% right in sign). RPBE met it. Trends between faces are barely tested. No measured case had a halogen, a precursor or a large ligand, or was on Mo or a silicide.", "A random 162 steps were searched again on PET-MAD alone, about three times as hard and from another seed. In rev-vdW-DF2 its top was over 0.1 eV lower (about 14% of a typical barrier) in 24, and that much higher in 11. Only 10 of the lower ones were converged saddles that lead to the products, and those were at most 0.5 eV lower.", "As a test of the program alone, VASP made r²SCAN+rVV10 single points on the same structures for 1099 steps of smaller fragments without spin. Its barriers differed from our DFT code's by a mean 0.004 eV (0.6% of their mean size), and by at most 0.03."], "outcome": "The top is a saddle that was converged on DFT's forces, with a negative curvature along its mode. DFT relaxations from its two sides gave the structures before and after it. Those could stop at 0.05 eV/Å, so either may be a shelf and no true minimum.", "top_above_the_reactants_eV": {"rev-vdW-DF2": 0.7, "r²SCAN+rVV10": 0.76, "optB88-vdW": 0.69, "RPBE": 0.87, "range": "0.18 eV, 24% of their mean size (0.07 eV without RPBE)"}, "reaction_energy_eV": {"rev-vdW-DF2": -1.45, "r²SCAN+rVV10": -1.63, "optB88-vdW": -1.47, "RPBE": -1.07, "range": "0.56 eV, 40% of their mean size (0.18 eV without RPBE)", "signs": "agree"}, "rates": {"about": "By transition-state theory, at kT/h over the highest in free energy of the top and the two sides, with no tunnelling, diffusion or count of equivalent paths. Where two fragments meet, a constant is per site, and is to be multiplied by both coverages. The adsorbate's atoms vibrate harmonically on a rigid slab, with imaginary modes and those under 50 cm⁻¹ raised to that, which understates the entropy of what is loosely bound.", "°C": [200, 300, 400], "forward": {"rev-vdW-DF2_zero_point_change_to_the_top_eV": -0.04, "rev-vdW-DF2_prefactor_over_the_top_at_300_°C_per_s": "2.3e+12", "log10_rate_constant_per_s": {"rev-vdW-DF2": [5.4, 6.6, 7.5], "r²SCAN+rVV10": [4.7, 6.0, 7.0], "optB88-vdW": [5.5, 6.7, 7.6], "RPBE": [3.5, 5.1, 6.2], "range": [2.0, 1.6, 1.4], "range_without_RPBE": [0.8, 0.7, 0.6]}}, "backward": {"rev-vdW-DF2_zero_point_change_to_the_top_eV": -0.03, "rev-vdW-DF2_prefactor_over_the_top_at_300_°C_per_s": "1.0e+13", "log10_rate_constant_per_s": {"rev-vdW-DF2": [-9.6, -5.7, -2.9], "r²SCAN+rVV10": [-12.1, -7.7, -4.6], "optB88-vdW": [-9.6, -5.6, -2.8], "RPBE": [-7.3, -3.8, -1.2], "range": [4.8, 3.9, 3.4], "range_without_RPBE": [2.5, 2.1, 1.8]}}}, "in_rev-vdW-DF2": {"apart": {"COH*": "C to 4 Mo", "C*": "C to 5 Mo", "OH*": "O to 3 Mo"}, "along_the_path": {"before": {"eV_against_the_top_on_the_structures_mesh": -0.74, "parting_C1–O2_Å": 1.37, "bonded": "C to 4 Mo"}, "top": {"eV_against_the_top_on_the_structures_mesh": 0.0, "parting_C1–O2_Å": 1.86, "bonded": "C to 4 Mo; O to 1 Mo"}, "after": {"eV_against_the_top_on_the_structures_mesh": -1.95, "parting_C1–O2_Å": 3.56, "bonded": "C to 4 Mo; O to 2 Mo"}}, "at_the_top": {"bonds_to_the_slab_Å": {"C1–Mo(s)": [2.02, 2.03, 2.24, 2.28], "O2–Mo(s)": [2.15]}, "own_bonds_Å": {"O2–H3": 0.98}, "bader_charge_e": -1.33, "bader_charges_e": {"C1": -0.9, "O2": -0.96, "H3": 0.53}, "work_function_eV": {"clean": 4.84, "with_it": 4.85}, "d_band_centre_of_the_bonded_atoms_when_clean_eV": -0.21, "largest_move_of_a_slab_atom_Å": 0.28, "wavenumbers_cm-1": "395i 139 245 387 426 598 666 737 3554", "structure_Å": "C1 0.00 0.00 0.82; O2 -1.12 0.69 2.14; H3 -0.61 1.42 2.56; Mo(s) -1.04 -1.53 0.00; Mo(s) -1.74 1.23 0.15; Mo(s) 1.75 -1.24 0.05; Mo(s) 1.10 1.49 -0.01"}}, "run_times": ["a search for a fragment's poses with the learned potential PET-MAD (67 atoms): 81 s on 16 vCPUs (AMD EPYC).", "a search for a step's saddles with the learned potential PET-MAD (67 atoms): 262 s on 16 vCPUs (AMD EPYC).", "rev-vdW-DF2 search for a saddle and its ends in our DFT code, with the learned potential PET-MAD choosing the steps (67 atoms): 693 s on 16 vCPUs (AMD EPYC).", "rev-vdW-DF2 relaxation of a slab in our DFT code (64 atoms): 29 s on 16 vCPUs (AMD EPYC).", "rev-vdW-DF2 single point on a slab in our DFT code, with a search for lower electronic states, 3 runs (64 to 67 atoms): 19 to 251 s each on 16 vCPUs (AMD EPYC).", "r²SCAN+rVV10 single point on a slab in our DFT code, with a search for lower electronic states, 2 runs (64 to 67 atoms): 123 to 158 s each on 16 vCPUs (AMD EPYC).", "optB88-vdW single point on a slab in our DFT code, with a search for lower electronic states, 2 runs (64 to 67 atoms): 37 to 42 s each on 16 vCPUs (AMD EPYC).", "RPBE single point on a slab in our DFT code, with a search for lower electronic states, 2 runs (64 to 67 atoms): 32 s each on 16 vCPUs (AMD EPYC).", "searches for saddles and their ends with a learned potential, and not DFT (67 atoms): 22 s on one shared H100.", "rev-vdW-DF2 force constants of an adsorbate by finite differences in our DFT code (67 atoms): 265 s on 16 vCPUs (AMD EPYC)."]}